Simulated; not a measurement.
{"formula": "La2Cu3GaAl4", "space_group": "P-4m2", "property": "orbital make-up of the electronic states", "method": {"name": "r²SCAN, with Löwdin's projections of the states", "program": "our DFT code", "known_error": "In our tests on 61 crystals, our DFT code and VASP agreed within 0.05 eV on a centre and 1 point on a share nine times in ten, but another choice of orbitals often changes a share by 10 to 60% of itself, and typically moves a centre by 0.1 eV, or by 0.3 for an early metal's d and 0.7 for a metal's p."}, "notes": ["Our DFT code projects the states on free atoms' orbitals, made orthogonal by Löwdin's method, and our own script averages over energy, so counts and shares are approximate.", "A shell's centre is the mean energy of the middle 80% of its filled states, over all its element's atoms, and its marks are the means around their 10% and 90% points. Its count includes its share of the bonds, so a formally empty shell has one too.", "Energies are from the Fermi level, and states are counted down to −12 eV, or −17 for La 5d, Ga 4s, Ga 4p and Al 3p. A shell may have gaps between its marks, so its centre is a mean and needn't be a level. Weight in a distant band can pull a mark far out, and the centre too.", "Densities of states are of both spins, and are converged to about 5%, except beside narrow peaks and in dips. Those at the Fermi level are averaged over about 0.1 eV, so beside a steep edge they take in its tail.", "The rest of the states lies in shells that aren't named, such as most elements' outer s, or in no orbital, as between the atoms. Most metals' empty p shells aren't projected on, so their neighbours' counts and shares take in part of that weight.", "The d shell of La is wide enough to take in part of the neighbours' states, so its weight in the filled states and at the Fermi level can be too high.", "The f shell of La is empty in the free atom, so its count is mixed in from other states, and its weight in the filled states and at the Fermi level depends much on the projection."], "values": {"filled_shells": {"La 5d": {"electrons_per_atom": 2.3, "centre_eV": -2.06, "lower_mark_eV": -5.9, "upper_mark_eV": -0.3}, "La 4f": {"electrons_per_atom": 0.1, "centre_eV": -1.68, "lower_mark_eV": -4.3, "upper_mark_eV": -0.2}, "Cu 3d": {"electrons_per_atom": 9.7, "centre_eV": -3.32, "lower_mark_eV": -3.9, "upper_mark_eV": -2.6}, "Ga 4s": {"electrons_per_atom": 1.0, "centre_eV": -6.9, "lower_mark_eV": -8.9, "upper_mark_eV": -2.6}, "Ga 4p": {"electrons_per_atom": 2.4, "centre_eV": -3.18, "lower_mark_eV": -6.9, "upper_mark_eV": -0.8}, "Al 3p": {"electrons_per_atom": 2.3, "centre_eV": -2.67, "lower_mark_eV": -7.7, "upper_mark_eV": -0.4}}, "states_at_the_fermi_level_per_eV_per_atom": 0.42, "mean_states_per_eV_per_atom_in_ranges_from_the_fermi_level": {"−1.5 to 0 eV": 0.56, "−0.3 to 0 eV": 0.48, "0 to 0.3 eV": 0.4, "0 to 1.5 eV": 0.3}, "shares_at_the_fermi_level_percent": {"La 5d": 39, "Al 3p": 33, "Cu 3d": 7, "Ga 4p": 5, "La 4f": 3, "Ga 4s": 1, "the rest": 12}, "states_at_the_fermi_level_per_eV_per_atom_of_its_element": {"La 5d": 0.81, "La 4f": 0.068, "Cu 3d": 0.1, "Ga 4s": 0.026, "Ga 4p": 0.22, "Al 3p": 0.34}}, "structure": {"cell": {"a": 4.278, "c": 10.39}, "sites": [["La", "2g", 0, 0.5, 0.2506], ["Cu", "1a", 0, 0, 0], ["Cu", "2g", 0, 0.5, 0.6265], ["Ga", "1b", 0.5, 0.5, 0], ["Al", "1c", 0.5, 0.5, 0.5], ["Al", "1d", 0, 0, 0.5], ["Al", "2g", 0, 0.5, 0.8633]], "relaxed_in": "r²SCAN", "starting_structure": "a calculated one from the Alexandria database"}, "ground_state": {"method": "r²SCAN", "program": "our DFT code", "energy_above_hull_meV_per_atom": 45, "magnetic_order": "none"}, "notes_on_the_results": {"notes": ["Within 1.5 eV of the Fermi level the density of states, per eV and atom and averaged over about 0.1 eV, is highest (0.71) at −0.75 eV. Within 1.5 eV of the Fermi level it is lowest (0.21) at +0.80 eV."]}, "run_times": {"this_property": ["Our DFT code, r²SCAN single point with density of states (10 atoms, 256 k-points, 1,575-point k-mesh for the density of states): 23 s on 16 vCPUs (AMD EPYC)."]}}